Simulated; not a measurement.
{"subject": "Diffusion of one Mo adatom on Ru(0001) with a quarter monolayer of S", "series": ["Adatoms on Ru(0001) with a quarter monolayer of S, in which the adatom changes", "Mo adatoms on Ru(0001), with a quarter monolayer of an adsorbate, in which the adsorbate changes"], "substrate": "The cell has Ru₆₄S₄ and one adatom, in 10.79 × 10.79 Å at 60°, and is 23.5 Å high. It was cut from the hcp crystal (a = 2.697 Å in r²SCAN+rVV10, and r²SCAN+rVV10's c/a of 1.577), with close-packed rows along x, and its lowest 32 atoms are held. The added element's arrangement is a chosen model, p(2×2) and begun in the hcp hollows, and wasn't compared with others, such as mixed, clustered or misfitted ones. The clean slab was relaxed in each semilocal method, also from one random shake, which found nothing lower by over 0.02 eV. No other reconstruction was tried, whatever the real face does.", "method": {"r²SCAN+rVV10": "Plane-wave PAW in the DFT code, with a cutoff of 450 eV (the middle of a smooth one), 3 × 3 k-points centred on Γ, Gaussian smearing of 0.15 eV extrapolated to zero, and a dipole correction. Spin is collinear, with a free moment. Each site and saddle is converged to 0.03 eV/Å on DFT's own forces, and each saddle's DFT curvature along its path is negative or nearly zero, unless a doubt says otherwise. Forces had an SCF tolerance of 1e-6 eV an atom, which is looser than the default. Each energy had the default, and the program's search for lower electronic states.", "PBEsol": "Converged in the same way at its own lattice constant (-0.2%), with a cutoff of 420 eV. Its points began at r²SCAN+rVV10's, and it had no search of its own for other sites or paths.", "RPBE": "Converged in the same way at its own lattice constant (+1.4%), with a cutoff of 420 eV. Its points began at r²SCAN+rVV10's, and it had no search of its own for other sites or paths.", "search": "The learned potential PET-MAD-S v1.6.0 and then PET-OMAD-S v1.0.0, corrected to this case's 25 r²SCAN+rVV10 points, proposed the structures. From 10 unlike places it found 4 sites and traced 10 paths between sites. Exchange with the surface's atoms isn't covered. Every energy here is DFT's, but which sites a saddle joins, and the stability of each point in other directions, rest on that corrected potential.", "left_out": "The energies have no zero-point or thermal part, and no spin–orbit coupling. The cell is neutral, and the surface has no defects but those named."}, "known_errors": ["No measurement on a strained, capped, alloyed or partly covered metal was compared. Against 87 measured barriers on flat faces, mostly of metals, r²SCAN+rVV10's median error is 26% (0.08 eV), more often too high than too low, which misses our mark of 20%. Between cases that share an adatom or a substrate and differ by over 0.1 eV, it has the right order in 169 of 186 pairs, with a mean error of 47% of the mean difference. The measurements have errors too, and those of different laboratories sometimes differ severalfold. On the 67 that all three have, the median errors are 25% in r²SCAN+rVV10, 26% in PBEsol and 19% in RPBE.", "Against 26 measured adsorption energies of metal atoms, nearly all on metals, r²SCAN+rVV10's median error is 26% (0.53 eV; always guessing the measured median gives 15%), and it binds too strongly in 21. That misses our mark of 10%.", "A harder search from other starts, begun on another potential, was made for 24 random cases of this sort. It changed none of 31 barriers by over 0.03 eV, and 2 more had a value in only one of the searches. Rearranged structures are only met by chance, and it met one over 0.1 eV below the usual search's lowest in 1 of those cases. In one its lowest site was 1.6 eV (20%) higher.", "In 15 random cases on flat metals, two more layers with a finer k-mesh and more vacuum changed barriers by a mean of 0.01 eV (2% of their mean size) and at most 0.03 eV, and adsorption energies by a mean of 0.04 eV (1% or less of their mean size) and at most 0.14 eV. In 1 case the larger cell gave no barrier. In one more the two cells' lowest sites were unlike structures, 2.8 eV apart.", "In 11 random cases on flat metals, a wider cell changed barriers by a mean of 0.01 eV (3% of their mean size) and at most 0.07 eV, and adsorption energies by a mean of 0.04 eV (1% of their mean size) and at most 0.11 eV. In one more the two cells' lowest sites were unlike structures, 1.1 eV apart."], "meanings": "An adsorption energy is from the clean slab and the free atom, and is negative where the atom binds. A barrier for hopping is the highest saddle on the lowest route that was found from the adatom's lowest site to a copy of it, less that site's energy. A structure counts as rearranged, and not as a site, if an atom of the slab has left its place, or if the adatom lies over 2 Å below where it would touch the slab from above (by covalent radii). The capping S isn't counted in that height, so a site may lie between the caps or under them. At a site the S may have moved to the next hollow, but not off the slab.", "energies_eV": {"barrier for hopping, in the easiest direction": {"r²SCAN+rVV10": 0.943, "PBEsol": 0.882, "RPBE": 0.824}, "adsorption energy": {"r²SCAN+rVV10": -4.889, "PBEsol": -5.96, "RPBE": -4.572}}, "agreement_between_methods": ["The barrier for hopping spans 0.119 eV among these 3 methods, or 13% of their mean size.", "The adsorption energy spans 1.388 eV among these 3 methods, or 27% of their mean size.", "They agree on the sign of each energy that more than one of them gives."], "rates_per_second": {"about": "At 25, 100, 250 and 400 °C, for crossing one copy of that saddle from the site that its barrier counts from, by transition-state theory with no tunnelling or recrossing. The prefactors haven't been checked against measurements, and an error of 0.1 eV in a barrier changes a rate 49-fold at 25 °C and 5.6-fold at 400 °C.", "hopping, in the easiest direction": {"prefactor": "6.2e12, 7.8e12, 1.1e13, 1.4e13 (assumed to be kT/h, so these rates may be tenfold off or more)", "r²SCAN+rVV10": "7.1e-4, 1.4e0, 9.0e3, 1.2e6", "PBEsol": "7.7e-3, 9.5e0, 3.5e4, 3.5e6", "RPBE": "7.3e-2, 5.8e1, 1.3e5, 9.5e6", "fastest_over_slowest": "1.0e2, 40, 14, 7.8"}}, "routes_in_r²SCAN+rVV10": {"barrier for hopping, in the easiest direction": "Routes of this height span the whole plane. On the corrected potential one of them has 6 moves, of 1.3, 2.4, 1.3, 0.1, 2.0 and 0.1 Å, and advances by (-2.7, -4.7) Å. A move of under 0.3 Å is the surface's own rearrangement, such as a dimer's flip."}, "sites_and_saddles_in_r²SCAN+rVV10": {"lowest site": {"place": "0.4 Å from an hcp hollow (above an atom of the second layer)", "nearest_neighbours_A": "1 Ru at 2.24, 2 S at 2.50, 2 Ru at 2.53", "height_over_the_clean_slab's_outermost_atom_A": 0.14, "most_displaced_atom_of_the_slab": "S, by 0.30 Å", "adatom's_Bader_charge_e": 0.89, "adatom's_Hirshfeld_moment_muB": 0.0, "change_in_the_work_function_eV": -0.6, "atoms_around_the_adatom_A": "Mo 0.00 0.00 0.00; Ru -1.14 -0.66 -1.81; S -1.05 2.27 0.05; S 1.44 -2.05 0.05; Ru 1.71 -0.59 -1.77; Ru 0.35 1.78 -1.77; Ru 0.24 -2.97 -1.78; Ru -2.45 1.70 -1.78; Ru 2.97 1.71 -1.79; Ru 0.30 0.17 -3.92"}, "saddle of the hop": {"energy_over_the_lowest_site_eV": 0.943, "nearest_neighbours_A": "1 Ru at 2.21, 1 S at 2.34, 1 Ru at 2.48, 1 Ru at 2.58", "height_over_the_clean_slab's_outermost_atom_A": 0.16, "most_displaced_atom_of_the_slab": "S, by 1.90 Å, with its neighbours 1 Ru at 2.29, 1 Mo at 2.34, 1 Ru at 2.41, 1 Ru at 2.57 Å", "adatom's_Bader_charge_e": 0.7, "adatom's_Hirshfeld_moment_muB": 0.0, "change_in_the_work_function_eV": -0.67, "adatom's_rough_share_of_the_motion_along_the_path": 0.31, "atoms_around_the_adatom_A": "Mo 0.00 0.00 0.00; Ru 1.16 -0.52 -1.81; S -1.89 1.38 0.04; Ru -1.73 -0.50 -1.69; Ru -0.30 1.93 -1.69; Ru -0.31 -2.75 -1.86; Ru 2.35 1.86 -1.87; Ru -0.32 0.33 -3.93; Ru -3.03 1.89 -1.88; Ru 2.39 -2.75 -1.83; Ru 3.70 -0.48 -1.83"}, "other site 1": {"energy_over_the_lowest_site_eV": 0.939, "nearest_neighbours_A": "1 Ru at 2.20, 1 S at 2.34, 1 Ru at 2.53, 1 Ru at 2.54", "height_over_the_clean_slab's_outermost_atom_A": 0.17, "most_displaced_atom_of_the_slab": "S, by 1.89 Å, with its neighbours 1 Ru at 2.29, 1 Mo at 2.34, 2 Ru at 2.47 Å", "adatom's_Bader_charge_e": 0.7, "adatom's_Hirshfeld_moment_muB": 0.0, "change_in_the_work_function_eV": -0.68, "atoms_around_the_adatom_A": "Mo 0.00 0.00 0.00; Ru 1.07 -0.62 -1.82; S -2.03 1.17 0.03; Ru -0.38 1.85 -1.69; Ru -1.80 -0.60 -1.69; Ru 2.27 1.76 -1.87; Ru -0.39 -2.85 -1.87; Ru -0.40 0.23 -3.93; Ru -3.11 1.79 -1.89; Ru 3.62 -0.58 -1.83; Ru 2.31 -2.85 -1.83"}}, "clean_surface": {"work_function_eV": {"r²SCAN+rVV10": 5.25, "PBEsol": 5.17, "RPBE": 5.04}, "top_layer's_d_band_centre_from_the_Fermi_level_eV": {"r²SCAN+rVV10": {"Ru": -1.73}}}, "free_atom": {"moment_muB": {"r²SCAN+rVV10": 6.0, "PBEsol": 6.0, "RPBE": 6.0}}, "run_times": ["r²SCAN+rVV10 relaxation of a bulk metal in the DFT code (2 atoms): 12 s on 8 vCPUs (AMD EPYC).", "r²SCAN+rVV10 relaxation of a clean slab (68 atoms): 575 s on 16 vCPUs (AMD EPYC).", "search for sites and paths on the learned potential PET-MAD-S v1.6.0 (69 atoms): 341 s on 8 vCPUs (AMD EPYC).", "r²SCAN+rVV10 single points that steer the search in the DFT code, 6 runs (69 atoms): 241 to 771 s each on 16 vCPUs (AMD EPYC, AMD EPYC 9755).", "search for sites and paths on the learned potential PET-OMAD-S v1.0.0, corrected to the DFT points so far, 4 runs (69 atoms): 179 to 325 s each on 8 vCPUs (AMD EPYC).", "r²SCAN+rVV10 points that settle a minimum, and its search for lower states, in the DFT code, 2 runs (69 atoms): 1,263 to 1,542 s each on 16 vCPUs (AMD EPYC, Intel Xeon 6975P-C).", "r²SCAN+rVV10 points that settle a saddle, and its search for lower states, in the DFT code, 2 runs (69 atoms): 1,385 to 1,744 s each on 16 vCPUs (AMD EPYC, Intel Xeon).", "r²SCAN+rVV10 single point of a clean slab, with the search for lower states, in the DFT code (68 atoms): 785 s on 16 vCPUs (AMD EPYC).", "r²SCAN+rVV10 states of a free atom in the DFT code (1 atoms): 25 s on 8 vCPUs (AMD EPYC).", "PBEsol relaxation of a bulk metal in the DFT code (2 atoms): 8 s on 8 vCPUs (AMD EPYC).", "PBEsol relaxation of a clean slab, 2 runs (68 atoms): 22 to 243 s each on 16 vCPUs (AMD EPYC).", "PBEsol single point of a clean slab, with the search for lower states, in the DFT code (68 atoms): 288 s on 16 vCPUs (AMD EPYC).", "PBEsol states of a free atom in the DFT code (1 atoms): 10 s on 8 vCPUs (AMD EPYC).", "PBEsol points that settle a minimum, and its search for lower states, in the DFT code (69 atoms): 333 s on 16 vCPUs (AMD EPYC).", "PBEsol points that settle a saddle, and its search for lower states, in the DFT code, 2 runs (69 atoms): 469 to 519 s each on 16 vCPUs (AMD EPYC, Intel Xeon).", "RPBE relaxation of a bulk metal in the DFT code (2 atoms): 8 s on 8 vCPUs (AMD EPYC).", "RPBE relaxation of a clean slab, 2 runs (68 atoms): 22 to 321 s each on 16 vCPUs (AMD EPYC).", "RPBE single point of a clean slab, with the search for lower states, in the DFT code (68 atoms): 283 s on 16 vCPUs (AMD EPYC).", "RPBE states of a free atom in the DFT code (1 atoms): 9 s on 8 vCPUs (AMD EPYC).", "RPBE points that settle a minimum, and its search for lower states, in the DFT code (69 atoms): 617 s on 16 vCPUs (Intel Xeon).", "RPBE points that settle a saddle, and its search for lower states, in the DFT code, 2 runs (69 atoms): 768 to 1,377 s each on 16 vCPUs (Intel Xeon)."]}